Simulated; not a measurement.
{"formula": "MgMnCo", "space_group": "P4mm", "property": "altermagnetism and spin splitting", "method": {"name": "r²SCAN", "program": "dft", "known_error": "Its classing of a given order agreed with a second analysis for all 137 antiferromagnets in our tests, so it is as sure as the calculated order and structure."}, "notes": ["The remaining notes are on the crystal's structure and ground state.", "r²SCAN puts the magnetic metals Cr, Fe and Co too low in energy beside many of their compounds, so one that has been made can seem unstable, most of all where that element is among its competing phases.", "r²SCAN can give a metal moments that are too large, or that the real one lacks, and can choose the wrong order.", "r²SCAN's large moments on Mn made several metals' volumes over 5% too large in our tests."], "caution": "The crystal's structure or ground state is in some doubt; see the notes after the results.", "structure": {"cell": {"a": 2.992, "c": 9.814}, "sites": [["Mg", "1a", 0, 0, 0], ["Mg", "1b", 0.5, 0.5, 0.2385], ["Mn", "1a", 0, 0, 0.4356], ["Mn", "1a", 0, 0, 0.7123], ["Co", "1b", 0.5, 0.5, 0.5635], ["Co", "1b", 0.5, 0.5, 0.8429]], "relaxed_in": "r²SCAN", "starting_structure": "a calculated one from the Alexandria database"}, "values": {"is_altermagnet": false, "largest_spin_moment_within_a_sphere_μB": 3.49}, "ground_state": {"method": "r²SCAN", "program": "dft", "energy_above_hull_meV_per_atom": 120, "magnetic_order": "antiferromagnetic", "kind_of_order_is_decided_in_this_method": false}, "notes_on_the_results": {"notes": ["In the calculated order, spins are parallel out to 5.98 Å, and opposed in 1/3 of the Co2–Mn1 pairs at 6.19 Å and in none of the Co1–Mn1 pairs at 6.47 Å. An element's sites are numbered as they come in the structure. The real crystal's pattern can be another.", "It isn't an altermagnet, since a translation takes one spin's atoms to the other's, which makes the two spins' bands the same at every k-point. None of the orders that were searched is one.", "The remaining notes are on the crystal's structure and ground state.", "The magnetic order is undecided, since the lowest states are too close to rank with confidence."]}}